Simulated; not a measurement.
{"reaction": "[Zn(H₂O)₆]²⁺ + NH₂OH ⇌ [Zn(NH₂OH)(H₂O)₅]²⁺ + H₂O", "what": "Binding of NH₂OH, to give Zn(II) with 1 × hydroxylamine, at a net charge of +2", "ligand": {"name": "hydroxylamine", "as_a_neutral_molecule": "NH₂OH", "SMILES_without_its_movable_protons,_and_with_its_donors_numbered": "[NH2:1][O-:2]"}, "about": "An equilibrium in water at 25 °C and infinite dilution, of the sort that decides what wet etches, cleans and polishes dissolve and keep in solution. A complex here has one central atom, and is given in its lowest form found, with whatever number of bound waters that has. Ions and ligands are crossed to fill series, so many of these species would really precipitate, polymerise or react further, or form too slowly to be seen, and none of that is considered.", "series": ["Binding of NH₂OH, to give M(II) with 1 × hydroxylamine, at a net charge of +2", "Binding of L, with a charge of 0, to give Zn(II) with 1 × L, at a net charge of +2", "Binding of NH₂OH, to give Zn(II) with n × hydroxylamine, at a net charge of +2"], "method": {"solvent": "There are two models of the water, both inside a continuum. The fuller one gives each solute 12 explicit outer waters, beyond any that are bound to its centre. The other has no outer waters. The continuum has no hydrogen bonds, and hydrates small or highly charged ions too weakly, so without outer waters a reaction that neutralises charge is often too favourable by many powers of ten.", "structures": "The learned potential OrbMol-v2, with a cheap continuum and corrections from DFT, searched the number of bound waters, the donors, the protons' places, the shape and the conformation. The lowest forms were then relaxed in B3LYP-D4 by PySCF, in C-PCM water with SMD's radii, with def2-SVP on H to F, def2-TZVP on heavier atoms (less the main groups' f functions), and diffuse functions on N, chalcogens and halogens. They were ranked by their free energy in ωB97M-V, the main method, less 8 kJ/mol for each bound water, which is our estimate of its gain from outer waters. The lowest was given outer waters, as were any close second and any likely form with one or two more bound waters, which may last only among outer ones. The lowest of those was then taken, by that method and the potential's vibrations, or by DFT's own where those were in doubt. It's used in every method. The model with no outer waters uses the form from which that cluster was begun, which needn't be its own lowest. Except under its clusters, a species is described below as it is with no outer waters.", "outer_waters": "The learned potential searched about 250 arrangements of the outer waters on that form, and B3LYP-D4 relaxed the whole of the likeliest cluster in which the solute keeps its protons and ligands. Its vibrations are from one-sided differences of DFT's forces, less the potential's estimate of their anharmonic error. A solute X has the chemical potential of X(H₂O)₁₂, less that of (H₂O)₁₂ at a twelfth of the liquid's concentration. One minimum so stands for the liquid's many arrangements. Bound waters may come off as it relaxes, which leaves more than 12 outer ones, and those further ones are subtracted at water's own chemical potential. The solute's conformation isn't searched again among the waters, so it may keep an inner hydrogen bond that they would really open. A free ligand, or an ion with only water's ligands, usually has the mean of two or three independent searches. Any CCSD(T) value with outer waters is ωB97M-V's, plus what CCSD(T) changes in the reaction without them, in which each proton is for this counted as H₃O⁺ less H₂O. There is none if a species has another form among the waters.", "free_energies": "All methods share the terms for nuclear motion: a rigid rotor with B3LYP-D4's unscaled harmonic vibrations, from differences of its forces, with Grimme's free-rotor entropy for modes under about 100 cm⁻¹. Small imaginary wavenumbers, which waters' nearly free turns often give, count as real. The terms include the spin's multiplicity and the symmetry number, which for a complex and its clusters is that of its donors on the nearest ideal polyhedron, halved if it's chiral and its ligand isn't. A linear complex has the whole molecule's, if that is larger. Other forms, conformers and orbital degeneracy aren't counted. Solutes are at 1 mol/L, and water is the pure liquid.", "energies": "Final energies are single points by PySCF, in the def2-TZVPD basis with density fitting, in SMD's continuum of water at 25 °C, with SMD18's radii for Br and I and at least 2 Å for each metal. Elements past Kr have def2's scalar-relativistic core potentials, and there is no other relativity, no spin–orbit coupling and no counterpoise correction. The second continuum is C-PCM, with 1.2 times the van der Waals radii (1.32 Å for H, and at least 2.4 Å for metals) and no surface tensions. The values in a vacuum are on the same structures. There most ions with two or more negative charges don't bind their last electrons, which only the basis holds in. CCSD(T) is a composite estimate of its basis limit in a vacuum, with ωB97M-V's solvation energy added: Hartree–Fock in quadruple zeta, MP2's correlation extrapolated from triple and quadruple zeta (both by PySCF), and Psi4's DLPNO-CCSD(T) less its local MP2 in triple zeta, with its normal cut-offs, but for a tight one on pairs and looser ones on triples. The bases are jun-cc-pV(n+d)Z for H, B to F and Al to Cl, cc-pwCVnZ for the d block, and aug-cc-pwCVnZ less its highest diffuse shell for the heavier p block, with core potentials from Cu on. The d block's outer cores and the heavier p block's d shells are correlated, and other cores are frozen. On 14 small reactions of ours, the local approximation was 0.014 eV (0.6% of their mean size) from canonical CCSD(T) on average, and at most 0.04 eV (3%), and bound every complex a little too weakly.", "water": "With outer waters, a water molecule's chemical potential is the step from (H₂O)₁₂ to (H₂O)₁₃, by the means of about 16 searches of each. Without them, it's that of one molecule in the continuum, at 55.34 mol/L.", "properties": "Charges, spins and Wiberg's bond orders are of ωB97M-V's orbitals in SMD, in intrinsic atomic orbitals that are built on the free atoms' Hartree–Fock orbitals. The frontier levels are that calculation's too, where the lowest empty one is often a diffuse state, and the dipole is about the centre of mass.", "tests": "Of 464 species that were searched again with twice the starts, 13 came out over 14 kJ/mol lower with outer waters, which is 2.5 powers of ten in a constant, and 13 as much higher. The largest fall was 25 kJ/mol. Of 925 searches of outer waters on ions that had several, 1 ended over 25 kJ/mol above their middle one, or the lower of two. Such a stray is left out, but wouldn't be noticed in a complex with a ligand, which nearly always has only one. In 189 reactions with no outer waters, ωB97M-V/def2-QZVPPD was 2.9 kJ/mol from the main method on average (4.2% of their free energies' mean size). In 189 reactions with no outer waters, ωB97M-V by Psi4 was 0.9 kJ/mol from the main method on average (1.3% of their free energies' mean size).", "runs": "The runs below include those on rival forms, whose warnings needn't apply to the forms that are used."}, "doubts": ["Some of these results are doubtful; see the notes after them."], "results": [{"model": "with 12 outer waters", "equation": "[Zn(H₂O)₆]²⁺ + NH₂OH ⇌ [Zn(NH₂OH)(H₂O)₅]²⁺ + H₂O", "known_error": "Against 553 binding constants that were measured, or follow from measured constants, ωB97M-V's values with 12 outer waters were 2.5 powers of ten off on average (50% of their mean size), with a mean error of +1.8. The other methods' average misses were: PBE0-D3(BJ) 3.3, r²SCAN-D4 2.9, CCSD(T) 2.5 (on 131). Between like-charged cases that differ only in the ion or the ligand, the 2741 changes were off by 67% of their measured mean size, and 92% of the 1754 of a power of ten or more had the right sign. Within one oxidation state, the 2708 changes were off by 67% of their measured mean size, and 92% of the 1736 of a power of ten or more had the right sign. The check of ωB97M-V, whose marks were 2 powers of ten, 50% and 85%, was missed. For the 270 with a ligand that we class, like this one, as binding by one donor, the mean error was +0.3, with a standard deviation of 1.9. For the 78 with this case's charges, the mean error was +2.4, with a standard deviation of 1.8. For the 45 with this ion, the mean error was +2.7, with a standard deviation of 2.1. Too few have this ligand to give an error for those.", "scatter": "Independent searches of one solute's outer waters scatter by about 6 kJ/mol, which here is a standard deviation of about 1.3 in the value.", "log₁₀ K of binding": {"ωB97M-V": 1.6, "PBE0-D3(BJ)": 2.0, "r²SCAN-D4": 1.6, "CCSD(T)": 1.5}, "agreement": "The 4 methods agree in sign, and span 0.5, or 31% of ωB97M-V's value. They share the structures and the model of the water, whose errors aren't in that spread."}, {"model": "with no outer waters", "equation": "[Zn(H₂O)₆]²⁺ + NH₂OH ⇌ [Zn(NH₂OH)(H₂O)₅]²⁺ + H₂O", "known_error": "Against 553 binding constants that were measured, or follow from measured constants, ωB97M-V's values with no outer waters were 9.3 powers of ten off on average (185% of their mean size), with a mean error of +9.3. The other methods' average misses were: PBE0-D3(BJ) 10.0, r²SCAN-D4 10.1, LC-ωPBE-D3(BJ) 10.4, CCSD(T) 9.1 (on 188). Between like-charged cases that differ only in the ion or the ligand, the 2741 changes were off by 121% of their measured mean size, and 93% of the 1754 of a power of ten or more had the right sign. Within one oxidation state, the 2708 changes were off by 120% of their measured mean size, and 93% of the 1736 of a power of ten or more had the right sign. The check of ωB97M-V, whose marks were 2 powers of ten, 50% and 85%, was missed. For the 270 with a ligand that we class, like this one, as binding by one donor, the mean error was +6.9, with a standard deviation of 5.1. For the 78 with this case's charges, the mean error was +4.3, with a standard deviation of 3.5. For the 45 with this ion, the mean error was +8.0, with a standard deviation of 5.3. Too few have this ligand to give an error for those.", "log₁₀ K of binding": {"ωB97M-V": 1.2, "PBE0-D3(BJ)": 1.8, "r²SCAN-D4": 1.4, "LC-ωPBE-D3(BJ)": 1.9, "CCSD(T)": 1.2}, "agreement": "The 5 methods agree in sign, and span 0.7, or 58% of ωB97M-V's value. They share the structures and the model of the water, whose errors aren't in that spread.", "in_another_continuum": {"ωB97M-V in C-PCM": 1.1}}], "free_energy's_parts_kJ_per_mol": {"ωB97M-V energy in a vacuum": -62.6, "ωB97M-V SMD solvation": 35.3, "B3LYP-D4 nuclear motion, with spin and symmetry": 20.1, "total with no outer waters": -7.1, "ωB97M-V change to the model with outer waters": -1.8, "total with 12 outer waters": -8.9}, "species": [{"species": "[Zn(H₂O)₆]²⁺", "spin": "singlet", "coordination_number": 6, "shape": "octahedral", "bonds_to_the_centre": [{"donor": "H₂O", "B3LYP-D4_lengths_Å": [2.12, 2.12, 2.121, 2.125, 2.128, 2.128], "ωB97M-V_bond_orders": [0.11, 0.11, 0.11, 0.11, 0.11, 0.11]}], "ωB97M-V_charges_e": {"Zn": 1.58, "H₂O, on average": 0.07}, "most_positive_proton": {"on": "O", "ωB97M-V_charge_e": 0.436, "B3LYP-D4_bond_length_Å": 0.971}, "ωB97M-V_levels_eV": {"highest filled": -12.048, "lowest empty": 0.319}, "ωB97M-V_dipole_D": 6.14, "ωB97M-V_SMD_solvation_energy_kJ_per_mol": -912.2, "CCSD_T1_diagnostic": 0.0096, "B3LYP-D4_zero_point_energy_kJ_per_mol": 382.4, "B3LYP-D4_symmetric_stretch_of_the_bonds_to_the_centre_cm⁻¹": 347, "symmetry_number": 24, "searched": {"relaxations by the learned potential": 264, "constitutions ranked by DFT": 9, "forms that DFT began to relax": 6}, "other_forms": [{"form": "[Zn(H₂O)₅]²⁺", "spin": "singlet", "shape": "trigonal bipyramidal", "donors": {"H₂O": 5}, "free_energy_above_it_with_no_outer_waters_kJ_per_mol": {"ωB97M-V": 15.4, "PBE0-D3(BJ)": 12.4, "r²SCAN-D4": 18.5, "LC-ωPBE-D3(BJ)": 10.0}}], "its_clusters_with_outer_waters": [{"hydrogen_bonds_given_to_the_outer_waters": 12, "hydrogen_bonds_taken_from_them": 5, "ωB97M-V_charge_on_them_e": 0.56, "B3LYP-D4_bonds_to_the_centre_Å": {"H₂O": [2.102, 2.126, 2.15, 2.161, 2.169, 2.171]}, "ωB97M-V_chemical_potential_less_that_with_no_outer_waters_kJ_per_mol": -14.2}, {"hydrogen_bonds_given_to_the_outer_waters": 12, "hydrogen_bonds_taken_from_them": 5, "ωB97M-V_charge_on_them_e": 0.54, "B3LYP-D4_bonds_to_the_centre_Å": {"H₂O": [2.125, 2.137, 2.139, 2.141, 2.162, 2.184]}, "ωB97M-V_chemical_potential_less_that_with_no_outer_waters_kJ_per_mol": -15.3}, {"hydrogen_bonds_given_to_the_outer_waters": 11, "hydrogen_bonds_taken_from_them": 4, "ωB97M-V_charge_on_them_e": 0.56, "B3LYP-D4_bonds_to_the_centre_Å": {"H₂O": [2.119, 2.123, 2.126, 2.138, 2.162, 2.198]}, "ωB97M-V_chemical_potential_less_that_with_no_outer_waters_kJ_per_mol": -17.9}]}, {"species": "NH₂OH", "spin": "singlet", "the_ligands'_movable_protons_are_on": {"O on N": 1}, "most_positive_proton": {"on": "O", "ωB97M-V_charge_e": 0.421, "B3LYP-D4_bond_length_Å": 0.969}, "ωB97M-V_most_negative_donor's_charge_e": -0.55, "ωB97M-V_levels_eV": {"highest filled": -10.035, "lowest empty": 1.509}, "ωB97M-V_dipole_D": 0.78, "ωB97M-V_SMD_solvation_energy_kJ_per_mol": -21.9, "CCSD_T1_diagnostic": 0.0104, "B3LYP-D4_zero_point_energy_kJ_per_mol": 104.1, "symmetry_number": 1, "searched": {"relaxations by the learned potential": 132, "constitutions ranked by DFT": 2, "forms that DFT began to relax": 3}, "its_clusters_with_outer_waters": [{"hydrogen_bonds_given_to_the_outer_waters": 2, "hydrogen_bonds_taken_from_them": 2, "ωB97M-V_charge_on_them_e": -0.06, "ωB97M-V_chemical_potential_less_that_with_no_outer_waters_kJ_per_mol": 6.5}, {"hydrogen_bonds_given_to_the_outer_waters": 2, "hydrogen_bonds_taken_from_them": 2, "ωB97M-V_charge_on_them_e": -0.05, "ωB97M-V_chemical_potential_less_that_with_no_outer_waters_kJ_per_mol": 9.8}, {"hydrogen_bonds_given_to_the_outer_waters": 1, "hydrogen_bonds_taken_from_them": 2, "ωB97M-V_charge_on_them_e": -0.06, "ωB97M-V_chemical_potential_less_that_with_no_outer_waters_kJ_per_mol": 15.2}]}, {"species": "[Zn(NH₂OH)(H₂O)₅]²⁺", "spin": "singlet", "coordination_number": 6, "shape": "octahedral", "opposite_each_other": ["H₂O and H₂O", "H₂O and H₂O", "H₂O and amine N of NH₂OH"], "bonds_to_the_centre": [{"donor": "amine N of NH₂OH", "B3LYP-D4_lengths_Å": [2.136], "ωB97M-V_bond_orders": [0.15]}, {"donor": "H₂O", "B3LYP-D4_lengths_Å": [2.132, 2.136, 2.143, 2.153, 2.154], "ωB97M-V_bond_orders": [0.11, 0.1, 0.11, 0.1, 0.1]}], "ωB97M-V_charges_e": {"Zn": 1.57, "NH₂OH": 0.12, "H₂O, on average": 0.06}, "the_ligands'_movable_protons_are_on": {"O on N": 1}, "most_positive_proton": {"on": "O", "ωB97M-V_charge_e": 0.436, "B3LYP-D4_bond_length_Å": 0.971}, "ωB97M-V_levels_eV": {"highest filled": -11.294, "lowest empty": 0.426}, "ωB97M-V_dipole_D": 1.39, "ωB97M-V_SMD_solvation_energy_kJ_per_mol": -867.9, "CCSD_T1_diagnostic": 0.0097, "B3LYP-D4_zero_point_energy_kJ_per_mol": 433.1, "symmetry_number": 4, "searched": {"relaxations by the learned potential": 528, "constitutions ranked by DFT": 43, "forms that DFT began to relax": 10}, "other_forms": [{"form": "[Zn(NH₂OH)(H₂O)₄]²⁺", "spin": "singlet", "shape": "trigonal bipyramidal", "donors": {"amine N of NH₂OH": 1, "H₂O": 4}, "the_ligands'_movable_protons_are_on": {"O on N": 1}, "free_energy_above_it_with_no_outer_waters_kJ_per_mol": {"ωB97M-V": 8.2, "PBE0-D3(BJ)": 4.9, "r²SCAN-D4": 10.8, "LC-ωPBE-D3(BJ)": 2.2}}], "B3LYP-D4_harmonic_wavenumbers_cm⁻¹": "142i 23 53 73 88 92 110 112 120 125 127 132 136 148 198 215 231 245 291 298 308 332 369 396 408 420 430 483 532 542 562 575 598 630 1004 1204 1322 1389 1576 1579 1581 1584 1584 1605 3433 3514 3685 3713 3747 3748 3749 3750 3804 3822 3822 3823 3825", "B3LYP-D4_atoms_Å": "Zn 0.000 0.000 0.000; N -1.723 0.819 0.962; O -2.157 -0.040 2.003; H -1.513 1.739 1.365; H -2.500 0.943 0.302; O -1.215 -1.519 -0.923; O 1.673 -0.975 -0.892; O -0.215 1.162 -1.779; O 0.394 -1.140 1.772; O 1.240 1.597 0.742; H -2.898 0.395 2.463; H -0.709 -2.282 -1.245; H -1.913 -1.893 -0.359; H 2.430 -1.100 -0.296; H 2.030 -0.513 -1.668; H -1.005 0.948 -2.302; H -0.247 2.124 -1.646; H -0.420 -1.113 2.308; H 0.577 -2.081 1.620; H 1.634 1.404 1.609; H 1.991 1.822 0.168", "its_clusters_with_outer_waters": [{"hydrogen_bonds_given_to_the_outer_waters": 11, "hydrogen_bonds_taken_from_them": 6, "ωB97M-V_charge_on_them_e": 0.47, "B3LYP-D4_bonds_to_the_centre_Å": {"amine N of NH₂OH": [2.147], "H₂O": [2.126, 2.142, 2.173, 2.173, 2.189]}, "ωB97M-V_chemical_potential_less_that_with_no_outer_waters_kJ_per_mol": -16.1}], "the_first_cluster's_B3LYP-D4_atoms_Å": "Zn 0.000 0.000 0.000; N -1.629 0.648 1.239; O -1.897 -0.258 2.304; H -1.376 1.559 1.654; H -2.500 0.777 0.713; O -1.393 -1.352 -1.011; O 1.565 -0.729 -1.241; O -0.431 1.556 -1.409; O 0.438 -1.507 1.502; O 1.385 1.306 1.048; H -2.432 0.240 2.994; H -0.914 -2.041 -1.527; H -1.964 -1.836 -0.357; H 2.335 -1.136 -0.755; H 1.914 -0.016 -1.823; H -1.308 1.387 -1.835; H -0.460 2.464 -0.998; H -0.355 -1.532 2.067; H 0.592 -2.418 1.138; H 2.054 0.787 1.549; H 1.878 1.955 0.486; O -2.962 -2.415 0.926; H -2.673 -1.729 1.570; H -2.637 -3.254 1.288; O -0.313 3.073 2.381; H -0.500 2.978 3.339; H 0.411 2.448 2.163; O 3.450 -2.082 0.118; H 2.830 -2.828 0.257; H 3.450 -1.608 0.977; O 1.193 -3.800 0.313; H 0.883 -3.750 -0.621; H 1.019 -4.704 0.615; O 2.487 3.188 -0.587; H 2.504 2.715 -1.451; H 3.367 3.574 -0.463; O 0.422 -3.013 -2.199; H 0.979 -2.205 -2.115; H 0.541 -3.348 -3.100; O -2.782 0.600 -2.356; H -2.414 -0.236 -1.986; H -2.855 0.452 -3.311; O -3.197 1.202 4.075; H -3.622 0.699 4.786; H -2.499 1.742 4.515; O 2.838 -0.587 2.405; H 3.099 -0.598 3.338; H 1.959 -1.028 2.352; O 1.961 1.553 -2.712; H 2.038 1.651 -3.673; H 1.003 1.642 -2.493; O -0.197 3.988 -0.274; H -0.361 3.837 0.680; H 0.778 3.927 -0.359; O -1.093 2.711 5.055; H -0.477 2.217 5.621; H -1.294 3.520 5.552"}], "notes_on_the_results": {"doubts": ["[Zn(NH₂OH)(H₂O)₅]²⁺: It has an imaginary wavenumber of 142i cm⁻¹, which was counted as real, so it may not be a minimum."]}, "run_times": ["a search by a learned potential (OrbMol-v2, with a cheap continuum), with single points by B3LYP-D4 in C-PCM water in PySCF, 4 runs (3 to 24 atoms): 18 to 287 s each on 8 vCPUs (AMD EPYC).", "relaxation of the likeliest forms by B3LYP-D4 in C-PCM water, in PySCF, 4 runs (19 to 21 atoms): 180 to 517 s each on 8 vCPUs (AMD EPYC, Intel Xeon).", "a search by a learned potential (OrbMol-v2, with a cheap continuum), with single points and forces by B3LYP-D4 in C-PCM water in PySCF, 3 runs (19 to 21 atoms): 164 to 400 s each on 8 vCPUs (AMD EPYC).", "relaxation of the likeliest forms by B3LYP-D4 in C-PCM water, in PySCF, 2 runs (3 to 5 atoms): 17 to 33 s each on 4 vCPUs (AMD EPYC).", "vibrations by B3LYP-D4 in C-PCM water, in PySCF, 2 runs (3 to 5 atoms): 5 to 11 s each on 4 vCPUs (AMD EPYC).", "def2-TZVPD single points in PySCF, in four functionals in SMD water, and in ωB97M-V also in C-PCM and a vacuum, 11 runs (3 to 21 atoms): 11 to 613 s each on 4 vCPUs (AMD EPYC, Intel Xeon).", "vibrations by B3LYP-D4 in C-PCM water, in PySCF, 4 runs (16 to 21 atoms): 155 to 388 s each on 16 vCPUs (AMD EPYC).", "a search of outer waters by a learned potential (OrbMol-v2, with a cheap continuum), 7 runs (41 to 57 atoms): 557 to 1,249 s each on 32 vCPUs (AMD EPYC).", "relaxation with outer waters by B3LYP-D4 in C-PCM water, in PySCF, 7 runs (41 to 57 atoms): 406 to 756 s each on 16 vCPUs (AMD EPYC).", "vibrations with outer waters by B3LYP-D4 in C-PCM water, in PySCF, 11 runs (41 to 57 atoms): 809 to 2,474 s each on 32 vCPUs (AMD EPYC, Intel Xeon).", "def2-TZVPD single points in PySCF, in three functionals in SMD water, 3 runs (55 atoms): 1,024 to 1,275 s each on 16 vCPUs (AMD EPYC, Intel Xeon).", "def2-TZVPD single points in PySCF, in three functionals in SMD water, 3 runs (41 atoms): 702 to 901 s each on 8 vCPUs (AMD EPYC, Intel Xeon).", "def2-TZVPD single points in PySCF, in three functionals in SMD water (57 atoms): 739 s on 32 vCPUs (AMD EPYC)."]}